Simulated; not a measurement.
{"formula": "IrPt2Sn4", "space_group": "R-3m", "property": "orbital make-up of the electronic states", "method": {"name": "r²SCAN, with Löwdin's projections of the states", "program": "our DFT code", "known_error": "In our tests on 61 crystals, our DFT code and VASP agreed within 0.05 eV on a centre and 1 point on a share nine times in ten, but another choice of orbitals often changes a share by 10 to 60% of itself, and typically moves a centre by 0.1 eV, or by 0.3 for an early metal's d and 0.7 for a metal's p."}, "notes": ["Our DFT code projects the states on free atoms' orbitals, made orthogonal by Löwdin's method, and our own script averages over energy, so counts and shares are approximate.", "A shell's centre is the mean energy of the middle 80% of its filled states, over all its element's atoms, and its marks are the means around their 10% and 90% points. Its count includes its share of the bonds, so a formally empty shell has one too.", "Energies are from the Fermi level, and states are counted down to −12 eV, or −17 for Sn 5s and Sn 5p. A shell may have gaps between its marks, so its centre is a mean and needn't be a level. Weight in a distant band can pull a mark far out, and the centre too.", "Densities of states are of both spins, and are converged to about 5%, except beside narrow peaks and in dips. Those at the Fermi level are averaged over about 0.1 eV, so beside a steep edge they take in its tail.", "The rest of the states lies in shells that aren't named, such as most elements' outer s, or in no orbital, as between the atoms. Most metals' empty p shells aren't projected on, so their neighbours' counts and shares take in part of that weight.", "These states are calculated without spin–orbit coupling, which would split Ir 5d, Pt 5d and Sn 5p."], "values": {"filled_shells": {"Ir 5d": {"electrons_per_atom": 8.2, "centre_eV": -2.62, "lower_mark_eV": -5.1, "upper_mark_eV": -1.0}, "Pt 5d": {"electrons_per_atom": 9.0, "centre_eV": -3.89, "lower_mark_eV": -5.7, "upper_mark_eV": -2.0}, "Sn 5s": {"electrons_per_atom": 1.5, "centre_eV": -7.65, "lower_mark_eV": -10.3, "upper_mark_eV": -2.1}, "Sn 5p": {"electrons_per_atom": 2.5, "centre_eV": -3.89, "lower_mark_eV": -7.9, "upper_mark_eV": -0.9}}, "states_at_the_fermi_level_per_eV_per_atom": 0.33, "mean_states_per_eV_per_atom_in_ranges_from_the_fermi_level": {"−1.5 to 0 eV": 0.53, "−0.3 to 0 eV": 0.33, "0 to 0.3 eV": 0.33, "0 to 1.5 eV": 0.34}, "shares_at_the_fermi_level_percent": {"Sn 5p": 42, "Ir 5d": 20, "Pt 5d": 19, "Sn 5s": 12, "the rest": 7}, "states_at_the_fermi_level_per_eV_per_atom_of_its_element": {"Ir 5d": 0.45, "Pt 5d": 0.22, "Sn 5s": 0.068, "Sn 5p": 0.24}}, "structure": {"cell": {"a": 4.244, "c": 28.295}, "sites": [["Ir", "3a", 0, 0, 0], ["Pt", "6c", 0, 0, 0.0974], ["Sn", "6c", 0, 0, 0.1998], ["Sn", "6c", 0, 0, 0.3764]], "relaxed_in": "r²SCAN", "starting_structure": "a calculated one from the Alexandria database"}, "ground_state": {"method": "r²SCAN", "program": "our DFT code", "energy_above_hull_meV_per_atom": 50, "magnetic_order": "none"}, "notes_on_the_results": {"notes": ["Within 1.5 eV of the Fermi level the density of states, per eV and atom and averaged over about 0.1 eV, is highest (0.88) at −1.35 eV. It stays above half of that from −2.08 to −0.78 eV, which reaches beyond those 1.5 eV. Within 1.5 eV of the Fermi level it is lowest (0.30) at +0.75 eV."]}, "run_times": {"this_property": ["Our DFT code, r²SCAN single point with density of states (7 atoms, 10×10×10 k-mesh, 18×18×18 k-mesh for the density of states): 32 s on 16 vCPUs (Intel Xeon)."]}}